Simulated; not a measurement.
{"reaction": "[ZnMeBr]2 → 2 ZnMeBr", "what": "Splitting the dimer of bromo(methyl)zinc, in the gas", "ligands": {"Me": "methyl"}, "about": "Each species is calculated as one uncharged molecule in vacuum, in its lowest form found, whatever its form in a real solid, liquid or vapour. Molecules are chosen to fill series, and some have never been made.", "series": ["Splitting the dimer of ZnBrZ, in the gas", "Splitting the dimer of ZnMeZ, in the gas"], "method": {"program": "The DFT code, in Gaussian basis sets, with all electrons and scalar relativity (X2C).", "structures": "Shapes, conformers and spins were searched with the learned potential OrbMol-v2. The lowest few of each spin were then relaxed in PBE0-D3(BJ), which also gave the harmonic vibrations. That used x2c-TZVPPall on C and H, and the energies' basis on other atoms.", "energies": "Single points on those structures, each with a search for lower electronic states, in x2c-TZVPPall (quadruple zeta from K on) with added diffuse functions, and with no counterpoise correction. Open shells are unrestricted, and so is a singlet where that lowers it. Each species has the spin that is lowest in ωB97M-V, which is the main method. ωB97M(2) is a double hybrid.", "CCSD(T)": "On restricted Hartree–Fock orbitals, in x2c-TZVPPall, plus MP2's change on going to x2c-QZVPPall with added diffuse functions. Hf to Hg instead have cc-pwCVTZ-PP and cc-pwCVQZ-PP, with core potentials. The valence is correlated, with any shells just under it, and the rest is frozen. It isn't extrapolated to a complete basis.", "thermal_terms": "An ideal gas at 1 bar, of rigid rotors with PBE0-D3(BJ)'s unscaled harmonic vibrations. The entropy of modes under about 100 cm⁻¹ is damped by Grimme's formula. Only one conformer counts, so entropies and free energies of floppy molecules are rough. All the methods share these terms, and the spin–orbit shift.", "charges_and_bond_orders": "Intrinsic charges and spin populations come from the DFT code's own form of intrinsic atomic orbitals, and bond orders are Wiberg–Mayer indices in similar orbitals.", "spin_orbit_coupling": "Only degenerate radicals' first-order lowering is counted, from their PBE0 orbitals, or for a free atom from the DFT code's built-in PBE atom."}, "check_against_measurements": "This reaction counts as unchecked, as the check had too few cases like it. On 20 measured enthalpies of splitting dimers (halides of Li, Na, K, Al, Ga, In, Sn and Fe, and Al2Me6), ωB97M-V is off by a mean of 5 kJ/mol (3.1%), and passes the marks that were set beforehand.", "check_of_the_search": "Of 139 random reactions that were searched again, with 2.5 times the effort and other random starts, 0 of 263 species and 2 of 32 saddles came out over 4 kJ/mol lower. The largest fall in a barrier was 41 kJ/mol (13%). The reaction enthalpies moved by a mean of 0.1 kJ/mol (0.04%). That leaves out 1 whose repeat hadn't ended.", "products_less_reactants": {"enthalpy_at_298_K_kJ_per_mol": {"ωB97M-V": 58.8, "PBE0-D3(BJ)": 62.5, "r²SCAN-D4": 62.4, "ωB97M(2)": 58.0, "CCSD(T)": 60.9}, "agreement": "The 5 values agree on its sign. They span 5 kJ/mol, or 8% of ωB97M-V's.", "its_parts_kJ_per_mol": {"ωB97M-V electronic energy": 63.0, "spin–orbit shift": 0.0, "PBE0-D3(BJ) zero-point energy": -0.4, "heating to 298 K": -3.8}, "PBE0-D3(BJ)_entropy_at_298_K_J_per_mol_K": 119, "ωB97M-V_Gibbs_energy_at_1_bar_kJ_per_mol": {"298 K": 23, "500 K": -5, "700 K": -33}, "D3(BJ)_dispersion's_part_of_PBE0's_value_kJ_per_mol": 13.8}, "ceilings_on_the_rate": {"method": "A rough ceiling, as no path was searched: the equilibrium constant, times the rate at which the two products would rejoin if every collision of hard spheres 5 Å across did so, and at most kT/h. A barrier to rejoining, a change of spin or the need to line up makes the real rate lower, perhaps by powers of ten. It's the forward rate alone, in the high-pressure limit, so a small molecule at a reactor's pressure can be far slower, and a surface far faster. The rates aren't checked against measurements, and an error of 10 kJ/mol changes one 8-fold at 300 °C. The methods share their entropies, whose error can be tenfold too, and isn't in the spread.", "200 °C": {"log10_of_the_rate_per_s": {"ωB97M-V": 9.4, "PBE0-D3(BJ)": 9.0, "r²SCAN-D4": 9.0, "ωB97M(2)": 9.5, "CCSD(T)": 9.2}, "spread_across_methods_in_powers_of_ten": 0.5, "in_ωB97M-V": {"set_by": "the products' parting", "ΔH_kJ_per_mol": 56, "log10_of_the_prefactor_of_exp(−ΔH/RT)_per_s": 15.6}}, "300 °C": {"log10_of_the_rate_per_s": {"ωB97M-V": 10.7, "PBE0-D3(BJ)": 10.3, "r²SCAN-D4": 10.3, "ωB97M(2)": 10.7, "CCSD(T)": 10.5}, "spread_across_methods_in_powers_of_ten": 0.4, "in_ωB97M-V": {"set_by": "the products' parting", "ΔH_kJ_per_mol": 54, "log10_of_the_prefactor_of_exp(−ΔH/RT)_per_s": 15.6}}, "400 °C": {"log10_of_the_rate_per_s": {"ωB97M-V": 11.5, "PBE0-D3(BJ)": 11.2, "r²SCAN-D4": 11.2, "ωB97M(2)": 11.6, "CCSD(T)": 11.3}, "spread_across_methods_in_powers_of_ten": 0.4, "in_ωB97M-V": {"set_by": "the products' parting", "ΔH_kJ_per_mol": 52, "log10_of_the_prefactor_of_exp(−ΔH/RT)_per_s": 15.6}}}, "species": [{"species": "[ZnMeBr]2", "name": "bromo(methyl)zinc dimer", "formula": "C2H6Br2Zn2", "spin": "singlet", "starts_relaxed": {"by the learned potential": 64, "by DFT, until clearly higher": 1}, "in_PBE0-D3(BJ)": {"bonds_to_the_centre": [{"ligand": "Me", "count": 2, "distances_Å": {"Zn–C": 1.935}, "bond_order": 0.65, "relaxed_force_constant_N_per_m": 224, "ligand's_intrinsic_charge_e": -0.53}, {"ligand": "Br", "count": 2, "binds": "bridging", "distances_Å": {"Zn–Br": [2.454, 2.455]}, "sum_of_those_bonds'_orders": 0.47, "ligand's_intrinsic_charge_e": -0.7}], "angles_degrees": {"Br–Zn–Br": [94], "Br–Zn–C": [133]}, "distance_between_the_centres_Å": 3.34, "bond_order_between_the_centres": 0.0, "centre's_charge_e": {"intrinsic": 1.23, "Bader": 0.92}, "dipole_moment_D": 0.0, "highest_filled_level_eV": -7.55, "orbital_gap_eV": 6.65, "zero_point_energy_kJ_per_mol": 191.7, "entropy_at_298_K_J_per_mol_K": 482, "strongest_harmonic_infrared_bands_[cm⁻¹,km/mol]": [[194, 87], [566, 53], [694, 47], [719, 76], [3055, 32]], "atoms_Å": "Zn 0.000 0.000 0.000; C -0.979 -1.002 1.335; H -1.245 -1.987 0.949; H -0.361 -1.140 2.224; H -1.890 -0.477 1.621; Br 1.971 -0.532 -1.361; Zn 1.714 1.727 -2.288; C 2.720 2.724 -3.608; H 2.322 3.733 -3.716; H 3.768 2.787 -3.313; H 2.668 2.221 -4.575; Br -0.265 2.252 -0.938"}}, {"species": "ZnMeBr", "name": "bromo(methyl)zinc", "formula": "CH3BrZn", "spin": "singlet", "starts_relaxed": {"by the learned potential": 24, "by DFT, until clearly higher": 3}, "in_PBE0-D3(BJ)": {"bonds_to_the_centre": [{"ligand": "Me", "count": 1, "distances_Å": {"Zn–C": 1.914}, "bond_order": 0.65, "relaxed_force_constant_N_per_m": 238, "ligand's_intrinsic_charge_e": -0.51}, {"ligand": "Br", "count": 1, "distances_Å": {"Zn–Br": 2.225}, "bond_order": 0.46, "relaxed_force_constant_N_per_m": 208, "ligand's_intrinsic_charge_e": -0.69}], "angles_degrees": {"Br–Zn–C": [180]}, "centre's_charge_e": {"intrinsic": 1.2, "Bader": 0.87}, "dipole_moment_D": 2.35, "highest_filled_level_eV": -8.16, "orbital_gap_eV": 7.35, "zero_point_energy_kJ_per_mol": 95.7, "entropy_at_298_K_J_per_mol_K": 301, "strongest_harmonic_infrared_bands_[cm⁻¹,km/mol]": [[292, 18], [595, 25], [714, 53], [3056, 9], [3148, 9]], "atoms_Å": "Zn 0.000 0.000 0.000; C 1.439 -0.548 1.137; H 1.277 -0.191 2.154; H 2.384 -0.144 0.771; H 1.511 -1.637 1.157; Br -1.670 0.636 -1.325"}}], "notes_on_the_results": {"remarks": ["The dimer is bridged by 2 Br."]}, "run_times": ["search over shapes, conformers and spins, with the learned potential OrbMol-v2, 2 runs (6 to 12 atoms): 25 to 148 s each on 4 vCPUs (AMD EPYC).", "PBE0-D3(BJ) relaxations and vibrations, in the DFT code (12 atoms): 251 s on 8 vCPUs (AMD EPYC).", "single points in four functionals, with PBE0's charges and bond orders, in the DFT code (12 atoms): 156 s on 8 vCPUs (AMD EPYC).", "PBE0-D3(BJ) relaxations and vibrations, in the DFT code (6 atoms): 176 s on 4 vCPUs (AMD EPYC).", "single points in four functionals, with PBE0's charges and bond orders, in the DFT code (6 atoms): 57 s on 4 vCPUs (AMD EPYC).", "CCSD(T) in a triple-zeta basis, and MP2 in a quadruple-zeta one, in the DFT code (12 atoms): 492 s on 16 vCPUs (AMD EPYC).", "CCSD(T) in a triple-zeta basis, and MP2 in a quadruple-zeta one, in the DFT code (6 atoms): 28 s on 8 vCPUs (AMD EPYC)."]}